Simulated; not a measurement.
{"material": "amorphous Hf₆₈Si₃₂ oxide", "family": "amorphous high-κ oxides", "design": {"base": "Hf", "second": "Si", "second_percent": 32, "third": null, "third_percent": 0, "fourth": null, "fourth_percent": 0, "nitrogen": 0}, "nominal_atomic_percent": {"Hf": 22.67, "O": 66.67, "Si": 10.67}, "method": "One cell of this glass, which learned potentials quenched from the melt and DFT then relaxed. One cell's values scatter about the glass's. Springs kept the hot anions from pairing. So fast a quench leaves more disorder than a real glass has, and the composition may really crystallise or unmix. VASP then calculated the cells in r²SCAN+rVV10 at one k-point, without spin. A cell counts as relaxed if no force is over 0.15 eV/Å. A learned potential proposes how the ions follow a strain or a field, and directions in which it slides are pinned. That can leave one cell's modulus a fifth too high. The moduli are Voigt's averages, an upper bound. Neighbours are counted within 1.32 times the cation's usual distance to its three nearest anions, and their means are over the cations. The mean bond length averages each kind of bond's median. The formation energy is from the elements' crystals and molecules, whose runs had their own cutoff and k-meshes, with no correction. The electrons' responses are plain r²SCAN's. The spectrum is of independent electrons on a finer mesh, with the empty bands raised by HSE06's shift. Tauc's line is fitted where α is 30,000 to 200,000 per cm, and no gap is given where it ends well below the cells' lowest transitions. The index is at 633 nm, from ε∞ in a finite field, with that spectrum's dispersion.", "check_against_measurements": {"summary": "Against measurements on dense films and bulk glasses of oxides and oxynitrides, this method's mean error, and its root-mean-square error in a change, were: density 1% low and 5% (45 cases); Young's modulus 18% low and 21% (29 cases); index 1% high and 3% (34 cases); dielectric constant κ 3% low and 37% (76 cases); Tauc gap 13% low and 23% (31 cases, and 1 with no value). Over amorphous materials of all sorts, they were 1% high and 2% for 50 bond lengths, and 1% high and 13% for 53 coordination numbers. No formation energy or thermal conductivity was compared.", "properties": {"density": {"bar": "met", "least_change_taken_as_resolved": "12%"}, "Young's modulus": {"bar": "missed, with an error in a change of 21% (23% among films), against a bar of 11% and 64% for predicting no change", "least_change_taken_as_resolved": "26%"}, "refractive index": {"bar": "missed, with an error in a change of 4.1% among films, against a bar of 3.5% and 19% for predicting no change", "least_change_taken_as_resolved": "7%"}, "dielectric constant κ": {"bar": "missed, with an error in a change of 37% (45% among films), against a bar of 15% and 90% for predicting no change", "least_change_taken_as_resolved": "57%"}, "Tauc gap": {"bar": "missed, with an error in a change of 23%, against a bar of 9% and 39% for predicting no change", "least_change_taken_as_resolved": "26%"}, "mean bond length": {"bar": "missed, with an error in a change of 2.7% among films, against a bar of 2% and 22% for predicting no change", "least_change_taken_as_resolved": "4%"}, "mean coordination number": {"bar": "missed, with an error in a change of 13% (15% among films), against a bar of 10% and 69% for predicting no change", "least_change_taken_as_resolved": "17%"}}}, "atoms_in_the_cell": {"Hf": 23, "O": 68, "Si": 11}, "density_g_per_cm3": 6.885, "youngs_modulus_gpa": 107.35, "mean_coordination": 5.441, "mean_bond_length_angstrom": 1.982, "formation_energy_ev_per_atom": -3.417, "static_dielectric_constant": 13.193, "refractive_index": 1.884, "tauc_gap_ev": 5.591, "bulk_modulus_gpa": 103.649, "shear_modulus_gpa": 40.437, "electronic_dielectric_constant": 3.463, "hse06_gap_between_levels_at_gamma_ev": 5.258, "failures": [], "structure_from_the_learned_potential": {"cubic_cell_side_angstrom": 11.011, "positions_angstrom": {"Hf": [[4.399, 8.354, 2.62], [10.503, 5.734, 4.258], [9.846, 5.566, 0.222], [2.442, 6.049, 0.602], [9.221, 4.825, 7.424], [3.893, 3.731, 6.751], [3.124, 6.146, 8.294], [5.947, 5.461, 1.731], [0.058, 0.018, 8.533], [6.675, 8.199, 10.747], [2.987, 9.254, 10.605], [6.692, 2.392, 3.295], [2.393, 8.992, 5.954], [0.991, 3.088, 2.597], [7.084, 1.859, 6.752], [3.241, 5.943, 4.476], [10.567, 8.57, 10.713], [6.808, 4.825, 9.139], [1.199, 3.276, 8.977], [8.818, 7.968, 2.376], [3.277, 0.66, 7.644], [4.094, 3.444, 10.306], [5.957, 9.762, 7.302]], "O": [[6.757, 1.188, 1.388], [1.335, 1.511, 8.016], [1.366, 6.342, 4.426], [7.312, 6.061, 7.598], [7.281, 8.464, 6.467], [2.209, 2.309, 10.76], [7.148, 9.614, 9.067], [3.855, 5.786, 6.345], [6.574, 6.07, 10.702], [0.464, 6.66, 0.165], [8.937, 0.421, 7.902], [2.785, 7.344, 9.86], [3.285, 1.801, 5.899], [10.628, 3.659, 7.888], [2.722, 10.752, 0.977], [4.041, 10.007, 6.557], [10.724, 2.008, 1.556], [10.558, 7.475, 8.855], [10.6, 8.815, 6.609], [5.685, 3.186, 6.421], [9.983, 7.84, 4.157], [9.874, 5.923, 2.266], [8.78, 7.403, 0.234], [6.262, 4.363, 3.745], [1.037, 9.526, 4.62], [8.866, 5.221, 9.441], [1.753, 7.469, 7.2], [3.343, 0.11, 9.625], [5.577, 0.713, 7.729], [9.458, 10.352, 4.872], [3.603, 8.102, 4.489], [6.956, 10.823, 5.788], [2.078, 4.556, 7.577], [3.564, 2.602, 8.472], [4.934, 8.969, 10.393], [1.026, 9.712, 9.874], [4.477, 1.796, 0.388], [5.183, 7.706, 7.601], [7.52, 0.285, 3.322], [10.339, 8.962, 1.614], [5.913, 7.592, 1.514], [7.751, 2.295, 4.946], [5.293, 10.121, 2.397], [3.375, 3.879, 4.618], [4.9, 1.821, 3.743], [10.518, 6.196, 6.493], [7.555, 9.58, 1.072], [10.981, 3.898, 10.758], [6.196, 3.148, 10.109], [7.536, 1.016, 10.108], [4.284, 4.971, 0.634], [4.77, 4.901, 8.664], [7.834, 3.407, 7.842], [6.751, 3.531, 1.466], [6.188, 6.407, 5.29], [4.382, 6.228, 2.868], [10.708, 1.519, 9.885], [2.275, 1.824, 3.372], [2.433, 4.816, 9.949], [7.575, 8.903, 3.723], [8.588, 5.161, 5.181], [10.977, 3.836, 4.036], [1.687, 10.307, 7.33], [9.527, 10.109, 9.905], [7.509, 6.29, 2.981], [8.7, 2.928, 0.185], [2.919, 8.008, 1.334], [1.812, 4.767, 1.967]], "Si": [[10.526, 9.147, 4.986], [0.07, 7.445, 7.368], [3.137, 0.979, 0.054], [3.475, 2.243, 4.33], [7.205, 5.522, 4.394], [6.749, 10.656, 1.985], [6.448, 7.116, 6.727], [7.158, 2.281, 0.17], [8.222, 10.862, 9.267], [7.865, 10.246, 4.567], [10.245, 2.445, 0.092]]}}, "structure_relaxed_by_dft": {"cubic_cell_side_angstrom": 10.989, "positions_angstrom": {"Hf": [[4.408, 8.33, 2.623], [10.489, 5.733, 4.244], [9.803, 5.546, 0.221], [2.423, 6.053, 0.596], [9.211, 4.833, 7.402], [3.893, 3.727, 6.742], [3.128, 6.141, 8.28], [5.935, 5.454, 1.709], [0.068, 0.003, 8.506], [6.677, 8.158, 10.707], [2.993, 9.238, 10.582], [6.71, 2.375, 3.29], [2.38, 8.971, 5.934], [0.986, 3.076, 2.575], [7.099, 1.838, 6.759], [3.239, 5.934, 4.466], [10.547, 8.553, 10.7], [6.801, 4.777, 9.098], [1.206, 3.272, 8.959], [8.773, 7.953, 2.365], [3.272, 0.664, 7.642], [4.077, 3.444, 10.296], [5.933, 9.737, 7.3]], "O": [[6.768, 1.189, 1.39], [1.338, 1.498, 8.007], [1.366, 6.372, 4.415], [7.29, 6.037, 7.572], [7.266, 8.446, 6.454], [2.202, 2.308, 10.766], [7.138, 9.581, 9.053], [3.849, 5.777, 6.334], [6.584, 6.027, 10.681], [0.45, 6.648, 0.172], [8.858, 0.451, 7.861], [2.759, 7.342, 9.835], [3.29, 1.795, 5.891], [10.621, 3.669, 7.871], [2.719, 10.715, 1.004], [4.023, 9.969, 6.573], [10.666, 2.004, 1.549], [10.528, 7.445, 8.838], [10.567, 8.806, 6.596], [5.701, 3.194, 6.467], [9.938, 7.832, 4.148], [9.846, 5.913, 2.256], [8.759, 7.396, 0.219], [6.262, 4.334, 3.733], [1.024, 9.526, 4.604], [8.847, 5.222, 9.41], [1.749, 7.46, 7.188], [3.342, 0.119, 9.629], [5.561, 0.707, 7.734], [9.414, 10.336, 4.865], [3.606, 8.083, 4.49], [6.9, 10.8, 5.779], [2.082, 4.549, 7.556], [3.539, 2.603, 8.467], [4.93, 8.925, 10.333], [1.03, 9.691, 9.857], [4.474, 1.799, 0.422], [5.16, 7.675, 7.595], [7.49, 0.277, 3.325], [10.31, 8.944, 1.62], [5.924, 7.58, 1.5], [7.757, 2.284, 4.957], [5.272, 10.102, 2.362], [3.404, 3.874, 4.601], [4.92, 1.804, 3.754], [10.509, 6.189, 6.459], [7.546, 9.555, 1.06], [10.966, 3.894, 10.732], [6.162, 3.119, 10.07], [7.52, 1.008, 10.102], [4.267, 4.982, 0.629], [4.761, 4.894, 8.658], [7.855, 3.392, 7.836], [6.729, 3.521, 1.446], [6.165, 6.393, 5.266], [4.395, 6.218, 2.868], [10.678, 1.509, 9.856], [2.29, 1.831, 3.344], [2.422, 4.812, 9.93], [7.518, 8.876, 3.714], [8.576, 5.156, 5.169], [10.972, 3.837, 4.028], [1.678, 10.277, 7.321], [9.516, 10.082, 9.841], [7.494, 6.275, 2.967], [8.67, 2.955, 0.146], [2.936, 7.99, 1.326], [1.816, 4.763, 1.973]], "Si": [[10.491, 9.14, 4.969], [0.072, 7.435, 7.352], [3.133, 0.975, 0.093], [3.485, 2.237, 4.319], [7.192, 5.503, 4.379], [6.737, 10.633, 1.973], [6.427, 7.096, 6.706], [7.129, 2.286, 0.17], [8.195, 10.841, 9.243], [7.819, 10.212, 4.572], [10.212, 2.443, 0.076]]}}, "run_times": ["melt and quench on the learned potential PET-MAD-S 1.6 (with VASP's single points, to correct its pressure), 6 runs (99 to 102 atoms): 3,000 to 7,481 s each on 4 vCPUs (AMD EPYC, Intel Xeon).", "r²SCAN+rVV10 relaxation in VASP, 6 runs (99 to 102 atoms): 316 to 905 s each on 16 vCPUs (AMD EPYC, Intel Xeon).", "r²SCAN response to a field in VASP, 4 runs (99 to 102 atoms): 1,341 to 2,373 s each on 16 vCPUs (AMD EPYC).", "r²SCAN+rVV10 force constants in VASP, 4 runs (99 to 102 atoms): 495 to 919 s each on 16 vCPUs (AMD EPYC, Intel Xeon).", "r²SCAN+rVV10 elastic constants in VASP, 5 runs (99 to 102 atoms): 850 to 1,278 s each on 16 vCPUs (AMD EPYC, Intel Xeon).", "HSE06 levels in VASP, 4 runs (99 to 102 atoms): 126 to 265 s each on 16 vCPUs (AMD EPYC, Intel Xeon).", "r²SCAN optical spectrum in VASP, 4 runs (99 to 102 atoms): 425 to 614 s each on 16 vCPUs (AMD EPYC, Intel Xeon).", "r²SCAN+rVV10 elastic constants in VASP, with no result: 1,111 s on 16 vCPUs (Intel Xeon)."]}